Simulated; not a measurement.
{"formula": "Y5Sn3", "space_group": "P6_3/mcm", "property": "a calculation that gave no result", "of": {"calculation": "the spins' linear response", "settings": {"transition": "Curie", "functional": "r2SCAN"}}, "method": {"name": "the spins' linear response, for the crystal as relaxed in r²SCAN", "program": "dft"}, "caution": "The crystal's structure or ground state is in some doubt; see the notes after the results.", "structure": {"cell": {"a": 8.956, "c": 6.595}, "sites": [["Y", "4d", "1/3", "2/3", 0], ["Y", "6g", 0.24, 0, 0.25], ["Sn", "6g", 0.6059, 0, 0.25]], "relaxed_in": "r²SCAN", "starting_structure": "a measured one from the Crystallography Open Database"}, "ground_state": {"method": "r²SCAN", "program": "dft", "energy_above_hull_meV_per_atom": 0, "magnetic_order": "ferromagnetic", "kind_of_order_is_decided_in_this_method": false}, "notes_on_the_results": {"notes": ["The calculation in r²SCAN gave no ordering temperature. In this calculation the moments die, so there is nothing to couple.", "The remaining notes are on the crystal's structure and ground state.", "The magnetic order is undecided, since the lowest states are too close to rank with confidence. DFT often gives a metal weak moments that the real one lacks, so this one's may not be real."]}, "run_times": {"this_calculation": ["r²SCAN single point (16 atoms, 36 k-points, spin-polarised, light settings): 24 s on 4 vCPUs (AMD EPYC)."]}}